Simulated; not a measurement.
{"formula": "LaY2Cu4Ge4", "space_group": "Immm", "property": "relaxed structure and formation energy", "method": {"name": "r²SCAN", "program": "dft", "known_error": "On alloys and other crystals with few anions or none in our tests, it missed measured formation enthalpies by 0.05 eV per atom and volumes by 1.5% on average. Its competing phases and elements may have used any of our builds. Put on one zero, their energies agreed within 0.13 meV per atom in nine of ten, but about one magnetic run in fifty ended in another state."}, "notes": ["A learned potential took the relaxation's first steps, and DFT finished it. No distortion of lower symmetry was looked for, except any that an order of spins or orbitals brings, so the crystal may be unstable against one.", "The hull is built from a list of measured and predicted phases of these elements, in the same method. Most of those were relaxed by a learned potential and then loosely by DFT, which in a few left the potential's cell as it was.", "In our tests the cohesive energies of 22 transition metals missed by 0.4 eV per atom on average, and a compound carries its elements' errors in proportion.", "The states at the Fermi level are averaged over about 0.1 eV.", "A label such as Ge1 counts that element's sites, in the structure's order.", "The formation energy is relative to double hcp La, hcp Y (ferromagnetic in r²SCAN, unlike the real metal; the moments lower that metal by about 40 meV per Y atom), fcc Cu and diamond Ge.", "Our list of phases has no other structure of this formula, so none was compared."], "values": {"formation_energy_eV_per_atom": -0.665, "energy_above_hull_meV_per_atom": 26, "cohesive_energy_eV_per_atom": 4.6, "band_gap_eV": 0.0, "states_at_fermi_level_per_eV_per_atom": 0.21, "unenhanced_sommerfeld_coefficient_mJ_per_K2_per_mol_of_atoms": 0.51, "density_g_per_cm3": 7.12, "volume_Å3_per_atom": 18.26, "magnetic_order": "none", "dimensions_of_bonding": 3, "is_polar": false, "nearest_neighbours_Å": {"Ge–Ge": 2.49, "Cu–Ge": 2.54, "Y–Ge": 2.97, "La–Ge": 3.01}, "neighbours": {"La": "6 Ge (4 at 3.01 and 2 at 3.09 Å), 8 Cu at 3.43 Å and 4 Y at 3.86 Å", "Y": "6 Ge (2 at 2.97 and 4 at 3.06 Å), 6 Cu (4 at 3.04 and 2 at 3.08 Å), 1 Y at 3.67 Å and 2 La at 3.86 Å [2 more Ge at 3.62 Å]", "Cu": "4 Ge (1 at 2.54, 2 at 2.56 and 1 at 2.62 Å), 1 Cu at 2.55 Å, 3 Y (2 at 3.04 and 1 at 3.08 Å) and 2 La at 3.43 Å [2 more Cu at 3.20 Å]", "Ge1": "1 Ge at 2.49 Å, 2 Cu at 2.54 Å, 2 La at 3.01 Å and 4 Y at 3.06 Å", "Ge2": "6 Cu (4 at 2.56 and 2 at 2.62 Å), 2 Y at 2.97 Å and 1 La at 3.09 Å"}, "lowest_mixture_of_other_formulas": [{"formula": "YCuGe", "space_group": "P6_3/mmc", "share_of_atoms": 0.545, "formation_energy_eV_per_atom": -0.766, "structure_is_by_analogy": true}, {"formula": "LaCu2Ge2", "space_group": "I4/mmm", "share_of_atoms": 0.455, "formation_energy_eV_per_atom": -0.601, "structure_is_from": "the Materials Project"}], "energy_above_that_mixture_meV_per_atom": 26}, "structure": {"cell": {"a": 4.208, "b": 6.791, "c": 14.054}, "sites": [["La", "2a", 0, 0, 0], ["Y", "4j", 0.5, 0, 0.3695], ["Cu", "8l", 0, 0.3121, 0.3302], ["Ge", "4h", 0, 0.1833, 0.5], ["Ge", "4i", 0, 0, 0.2201]], "relaxed_in": "r²SCAN", "before_relaxation": {"source": "a calculated one from the Open Quantum Materials Database", "space_group": "Immm", "cell": {"a": 4.23, "b": 6.825, "c": 14.121}, "sites": [["La", "2a", 0, 0, 0], ["Y", "4j", 0.5, 0, 0.3697], ["Cu", "8l", 0, 0.3113, 0.3313], ["Ge", "4h", 0, 0.184, 0.5], ["Ge", "4i", 0, 0, 0.2196]]}}, "notes_on_the_results": {"notes": ["No lower state came from starting with parallel spins."]}, "run_times": {"relaxation_and_ground_state": ["The learned potential PET-MAD, first guess at the structure, which DFT may not use (11 atoms): 9 s on 4 vCPUs (AMD EPYC).", "r²SCAN single point, 5 runs (11 atoms): from 13 s (160 k-points, light settings) to 35 s (480 k-points) on 4 vCPUs (AMD EPYC), summing to 1.8 min.", "r²SCAN relaxation, 2 runs (11 atoms, 4 steps): 11 s (192 k-points) and 16 s (480 k-points) on 16 vCPUs (AMD EPYC).", "r²SCAN single point with band energies (11 atoms, 240 k-points, bands at 193 k-points): 16 s on 16 vCPUs (AMD EPYC).", "Together these used 19 vCPU-minutes."]}}